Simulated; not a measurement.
{"formula": "Mn2PaO6", "space_group": "I4/mmm", "property": "plasma frequency and Fermi velocity", "method": {"name": "r²SCAN+U (U = 1.7 eV on Mn)", "program": "The DFT code and BoltzTraP2 26.3.1", "known_error": "In our tests on 28 metals, its plasma frequencies missed the measured ones by 13% in the median and were mostly too high, most of all in the magnets Fe and FeSn, at 1.7 and 2.6 times the measured."}, "notes": ["BoltzTraP2 interpolated the bands from 525 irreducible k-points. The sums over the Fermi surface are at 300 K, without spin–orbit coupling. The plasma frequency is Drude's, unscreened. All electrons are taken to have one mean free path λ, which isn't calculated. Correlations that make electrons heavier are left out.", "In reality an actinide's 5f bands are much changed by spin–orbit coupling and by correlation, which are left out, so these figures are only a rough guide wherever those bands reach the Fermi level.", "These figures depend on the U, and this method can leave a real Mott insulator metallic.", "These are the figures of the magnetic order that is given, and can change much with that order.", "The remaining notes are on the crystal's structure and ground state.", "Few compounds of Pa have been made, so a missing competing phase is likelier than usual.", "r²SCAN+U can choose the wrong magnetic order, or give one to a crystal that really has none."], "caution": "Some of these results are doubtful; see the notes after them.", "structure": {"cell": {"a": 3.974, "c": 12.202}, "sites": [["Mn", "4d", 0, 0.5, 0.25], ["Pa", "2a", 0, 0, 0], ["O", "4e", 0, 0, 0.2418], ["O", "8g", 0, 0.5, 0.0983]], "relaxed_in": "r²SCAN+U (U = 1.7 eV on Mn)", "starting_structure": "a calculated one from the Alexandria database"}, "values": {"plasma_frequency_eV": 3.26, "rms_fermi_velocity_1e5_m_per_s": 5.2, "resistivity_times_mean_free_path_1e-16_ohm_m2": 31.2, "lowest_plasma_frequency_eV": 0.19, "highest_plasma_frequency_eV": 3.98, "resistivity_times_mean_free_path_along_best_axis_1e-16_ohm_m2": 20.9, "resistivity_times_mean_free_path_along_worst_axis_1e-16_ohm_m2": null}, "ground_state": {"method": "r²SCAN+U", "program": "dft", "energy_above_hull_meV_per_atom": 107, "magnetic_order": "antiferromagnetic"}, "notes_on_the_results": {"notes": ["The plasma frequency is 3.98 eV in the ab plane and 0.19 along c, with a root mean square of 3.26. On their own k-mesh, these sums have 0.16 states per eV and atom at the Fermi level.", "The resistivity times λ is 20.9 × 10⁻¹⁶ Ω m² in the ab plane and 2200 along c, with a harmonic mean of 31.2. A product of over 999 isn't given as a value, since it is only rough, and the k-mesh's noise can make it far too low.", "A plasma frequency under 0.2 eV may be mostly the k-mesh's noise.", "The remaining notes are on the crystal's structure and ground state.", "The Mn ions lie on a symmetry axis and, by a rough count from the net moment, may have their d level partly filled, and no run started from a Jahn–Teller distortion that alternates from ion to ion. So r²SCAN+U could have missed a gap that needs such a distortion, or an order of the orbitals or charges.", "The crystal comes out as a metal with its U, which suits insulators: a U favours moments, and an order of charges or orbitals that would open a gap can be missed."]}, "run_times": {"this_property": ["r²SCAN+U single point with band energies, 5 runs (9 atoms, 972 k-points, spin-polarised): from 21 s to 59 s (both of those: bands at 320 k-points) on 16 vCPUs, summing to 3.4 min.", "BoltzTraP2, band interpolation and Boltzmann transport, 3 runs (9 atoms, 6 bands): from 8 s (525 irreducible k-points) to 10 s (210 irreducible k-points) on 4 vCPUs (AMD EPYC), summing to 28 s.", "Together these used 57 vCPU-minutes."]}}